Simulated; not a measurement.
{"formula": "Ba2AgGaS4", "space_group": "P2_1/c", "property": "spin–orbit splittings at the band edges", "method": {"name": "r²SCAN with spin–orbit coupling", "program": "dft", "known_error": "In our tests on 11 semiconductors with no atom heavier than tellurium, r²SCAN's split-off energies were typically 5% under the measured ones (in Carrier and Wei, arXiv:cond-mat/0403409), while its gaps are usually too narrow, and its spin splittings have had only one test against measurement (Sakano et al., arXiv:1205.3005)."}, "notes": ["The bands, and so the gap, were made self-consistent with spin–orbit coupling, with no atom moved.", "The crystal has an inversion, which with time reversal keeps every level twofold, so no band's spins are split.", "The remaining notes are on the crystal's structure and ground state.", "r²SCAN+rVV10 puts Cu's and Ag's filled d levels too high, so such a compound's gap is typically 0.6 to 1.1 eV too narrow, and can close."], "values": {"r²SCAN_gap_without_the_coupling_eV": 2.42, "r²SCAN_gap_with_the_coupling_eV": 2.41, "valence_top_at": "Γ", "conduction_bottom_at": "Γ", "valence_spin_splitting_meV": 0, "valence_spin_splitting_coefficient_α_eV_Å": 0, "conduction_spin_splitting_meV": 0, "conduction_spin_splitting_coefficient_α_eV_Å": 0}, "structure": {"cell": {"a": 8.274, "b": 7.074, "c": 14.535, "beta": 106.61}, "sites": [["Ag", "4e", 0.1867, 0.2253, 0.1222], ["Ba", "4e", 0.06, 0.209, 0.3739], ["Ba", "4e", 0.4422, 0.706, 0.1367], ["Ga", "4e", 0.3062, 0.731, 0.366], ["S", "4e", 0.1228, 0.7404, 0.9582], ["S", "4e", 0.2438, 0.5354, 0.7519], ["S", "4e", 0.2538, 0.0255, 0.7692], ["S", "4e", 0.418, 0.2397, 0.5446]], "relaxed_in": "r²SCAN+rVV10", "starting_structure": "a guess, made by putting other elements into another crystal's structure, and relaxing or resizing it with learned potentials"}, "ground_state": {"method": "r²SCAN+rVV10", "program": "dft", "energy_above_hull_meV_per_atom": 0, "magnetic_order": "none"}, "notes_on_the_results": {"notes": ["Without the coupling, neither edge is a threefold level that lies clear of the other bands, so no split-off energy is given."]}, "run_times": {"this_property": ["r²SCAN single point (32 atoms, 12 k-points): 19 s on 4 vCPUs (AMD EPYC).", "r²SCAN single point (32 atoms, 48 k-points): 17 s on 16 vCPUs (AMD EPYC).", "r²SCAN single point with band energies, 2 runs (32 atoms, 12 k-points): 12 s (bands at 11 k-points) and 45 s (bands at 59 k-points) on 16 vCPUs (AMD EPYC).", "r²SCAN+SOC single point with band energies (32 atoms, 12 k-points, with a search for the band edges over many further k-points): 37 s on 16 vCPUs (AMD EPYC).", "Together these used 31 vCPU-minutes."]}}